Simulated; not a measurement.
{"formula": "La4YAg5", "space_group": "P4/mmm", "property": "orbital make-up of the electronic states", "method": {"name": "r²SCAN, with Löwdin's projections of the states", "program": "our DFT code", "known_error": "In our tests on 61 crystals, our DFT code and VASP agreed within 0.05 eV on a centre and 1 point on a share nine times in ten, but another choice of orbitals often changes a share by 10 to 60% of itself, and typically moves a centre by 0.1 eV, or by 0.3 for an early metal's d and 0.7 for a metal's p."}, "notes": ["Our DFT code projects the states on free atoms' orbitals, made orthogonal by Löwdin's method, and our own script averages over energy, so counts and shares are approximate.", "A shell's centre is the mean energy of the middle 80% of its filled states, over all its element's atoms, and its marks are the means around their 10% and 90% points. Its count includes its share of the bonds, so a formally empty shell has one too.", "Energies are from the Fermi level, and states are counted down to −12 eV, or −17 for La 5d and Y 4d. A shell may have gaps between its marks, so its centre is a mean and needn't be a level. Weight in a distant band can pull a mark far out, and the centre too.", "Densities of states are of both spins, and are converged to about 5%, except beside narrow peaks and in dips. Those at the Fermi level are averaged over about 0.1 eV, so beside a steep edge they take in its tail.", "The rest of the states lies in shells that aren't named, such as most elements' outer s, or in no orbital, as between the atoms. Most metals' empty p shells aren't projected on, so their neighbours' counts and shares take in part of that weight.", "The d shells of La and Y are wide enough to take in part of the neighbours' states, so their weight in the filled states and at the Fermi level can be too high.", "The f shell of La is empty in the free atom, so its count is mixed in from other states, and its weight in the filled states and at the Fermi level depends much on the projection."], "values": {"filled_shells": {"La 5d": {"electrons_per_atom": 2.3, "centre_eV": -1.71, "lower_mark_eV": -4.9, "upper_mark_eV": -0.2}, "La 4f": {"electrons_per_atom": 0.1, "centre_eV": -1.47, "lower_mark_eV": -5.1, "upper_mark_eV": -0.1}, "Y 4d": {"electrons_per_atom": 2.0, "centre_eV": -1.88, "lower_mark_eV": -5.2, "upper_mark_eV": -0.2}, "Ag 4d": {"electrons_per_atom": 9.7, "centre_eV": -5.09, "lower_mark_eV": -5.4, "upper_mark_eV": -4.7}}, "states_at_the_fermi_level_per_eV_per_atom": 0.74, "mean_states_per_eV_per_atom_in_ranges_from_the_fermi_level": {"−1.5 to 0 eV": 0.63, "−0.3 to 0 eV": 0.79, "0 to 0.3 eV": 1.06, "0 to 1.5 eV": 1.28}, "shares_at_the_fermi_level_percent": {"La 5d": 59, "Y 4d": 11, "La 4f": 6, "Ag 4d": 4, "the rest": 20}, "states_at_the_fermi_level_per_eV_per_atom_of_its_element": {"La 5d": 1.09, "La 4f": 0.11, "Y 4d": 0.8, "Ag 4d": 0.063}}, "structure": {"cell": {"a": 3.77, "c": 18.966}, "sites": [["La", "2g", 0, 0, 0.1942], ["La", "2g", 0, 0, 0.3982], ["Y", "1a", 0, 0, 0], ["Ag", "1d", 0.5, 0.5, 0.5], ["Ag", "2h", 0.5, 0.5, 0.0867], ["Ag", "2h", 0.5, 0.5, 0.2963]], "relaxed_in": "r²SCAN", "starting_structure": "a calculated one from the Alexandria database"}, "ground_state": {"method": "r²SCAN", "program": "our DFT code", "energy_above_hull_meV_per_atom": 12, "magnetic_order": "none"}, "notes_on_the_results": {"notes": ["Within 1.5 eV of the Fermi level the density of states, per eV and atom and averaged over about 0.1 eV, is highest (2.97) at the upper end of that range. Within 1.5 eV of the Fermi level it is lowest (0.22) at the lower end of that range."]}, "run_times": {"this_property": ["Our DFT code, r²SCAN single point with density of states (10 atoms, 300 k-points, 1,156-point k-mesh for the density of states): 28 s on 16 vCPUs (AMD EPYC)."]}}